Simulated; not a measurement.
{"formula": "Ba4PdIn", "space_group": "P2_1/m", "property": "electric field gradients and quadrupole couplings", "method": {"name": "r²SCAN", "program": "our DFT code", "known_error": "In our tests on 74 crystals, 83 quadrupole couplings of various elements lay typically 10% from the measured ones, and within 25% four times in five, though small ones can be far off."}, "notes": ["The gradients are for atoms at rest. Vzz is the tensor's principal value of largest size. A coupling is the size of eQVzz/h, for the isotope's tabulated quadrupole moment Q (Stone, IAEA, INDC(NDS)-0833, 2021). A site's number counts its element's sites in the structure's order.", "Spin–orbit coupling is left out, which can move the gradients at and beside In. In our tests it moved some heavy elements' by next to nothing, and Bi's in Bi₂Se₃ by over half.", "The gradient at Pd is what is left of large parts that cancel. In our repeats of gradients over 0.3 × 10²¹ V/m² that passed our other checks, our DFT code's and VASP's sizes differed by over a quarter at 3 of 36 sites of Pd and 12 of 55 of Pt."], "caution": "Some of these results are doubtful; see the notes after them.", "values": {"sites": {"Ba1": {"Vzz_1e21_V_per_m2": -4.34, "asymmetry": 0.44, "isotope": "137Ba", "quadrupole_coupling_size_MHz": 24.8, "highest_NQR_line_MHz": 12.8}, "Ba2": {"Vzz_1e21_V_per_m2": 4.2, "asymmetry": 1.0, "isotope": "137Ba", "quadrupole_coupling_size_MHz": 24.0, "highest_NQR_line_MHz": 13.8}, "Ba3": {"Vzz_1e21_V_per_m2": 5.45, "asymmetry": 0.99, "isotope": "137Ba", "quadrupole_coupling_size_MHz": 31.1, "highest_NQR_line_MHz": 17.9}, "Pd": {"Vzz_1e21_V_per_m2": -4.12, "asymmetry": 0.69, "isotope": "105Pd", "quadrupole_coupling_size_MHz": 65.8, "highest_NQR_line_MHz": 18.3}, "In": {"Vzz_1e21_V_per_m2": -4.77, "asymmetry": 0.12, "Vzz_axis": "at 79° to its shortest bond (to Ba)", "isotope": "115In", "quadrupole_coupling_size_MHz": 89.0, "highest_NQR_line_MHz": 14.8}}}, "structure": {"cell": {"a": 6.251, "b": 8.633, "c": 9.377, "beta": 101}, "sites": [["Ba", "2e", 0.1209, 0.25, 0.0572], ["Ba", "2e", 0.7772, 0.25, 0.6254], ["Ba", "4f", 0.3439, 0.5191, 0.7521], ["Pd", "2e", 0.6093, 0.25, 0.9552], ["In", "2e", 0.2264, 0.25, 0.428]], "relaxed_in": "r²SCAN", "starting_structure": "a calculated one from the Alexandria database"}, "ground_state": {"method": "r²SCAN", "program": "our DFT code", "energy_above_hull_meV_per_atom": 64, "magnetic_order": "none"}, "notes_on_the_results": {"notes": ["By Löwdin's projections, In's p orbital along the axis of Vzz holds 0.80 electrons, and the two across it 0.76 each on average. These counts move charge from anions to cations, so they compare only between sites with like neighbours, and to about 0.03 electron. In our tests an imbalance of under 0.2 electron followed the gradient poorly.", "At Ba1, Ba2, Ba3 and Pd, a coarser mesh of k-points may change the gradient by up to a quarter, or by 0.04 × 10²¹ V/m² where it is small.", "Where the asymmetry is near 1, Vzz's sign and axis say little."]}, "run_times": {"this_property": ["Our DFT code, r²SCAN single point with electric field gradients, 2 runs (12 atoms): 26 s (180 k-points) and 35 s (400 k-points) on 16 vCPUs (Intel Xeon).", "Our DFT code, r²SCAN single point (12 atoms, 180 k-points): 28 s on 16 vCPUs (Intel Xeon).", "Together these used 24 vCPU-minutes."]}}